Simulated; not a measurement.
{"formula": "Mn5Sb(PO4)6", "space_group": "P1", "property": "band gap", "method": {"name": "HSE06, without phonons or spin–orbit coupling, but for the values that name the coupling", "program": "dft", "known_error": "In our tests on 44 magnetic insulators of 3d metals, HSE06 missed the measured gap, mostly an edge of absorption, by 0.7 eV on average, and was usually too wide."}, "notes": ["The least direct gap is taken within one spin.", "Excitations within a partly filled d shell can absorb light far below this gap.", "That is with the moments along c, and is only an estimate, since a magnet's band edges may be other states in the two methods.", "Coordinates of k are in the reciprocal axes of the conventional cell.", "The remaining notes are on the crystal's structure and ground state.", "r²SCAN+U can choose the wrong magnetic order, or give one to a crystal that really has none.", "With a U, an order of the d orbitals can distort a crystal far more than it really does."], "caution": "The crystal's structure or ground state is in some doubt; see the notes after the results.", "structure": {"cell": {"a": 8.451, "b": 8.54, "c": 8.564, "alpha": 60.62, "beta": 88.5, "gamma": 60.38}, "sites": [["Mn", "1a", 0, 0, 0], ["Mn", "1a", 0.0505, 0.3195, 0.3314], ["Mn", "1a", 0.1347, 0.5838, 0.7086], ["Mn", "1a", 0.5657, 0.2953, 0.8498], ["Mn", "1a", 0.6308, 0.5768, 0.2082], ["Sb", "1a", 0.499, 0.003, 0.4962], ["P", "1a", 0.3155, 0.4987, 0.3992], ["P", "1a", 0.3162, 0.788, 0.8123], ["P", "1a", 0.3262, 0.0703, 0.1062], ["P", "1a", 0.8162, 0.7965, 0.8942], ["P", "1a", 0.8228, 0.0884, 0.3041], ["P", "1a", 0.8249, 0.496, 0.6069], ["O", "1a", 0.1341, 0.9192, 0.8461], ["O", "1a", 0.1394, 0.0999, 0.0526], ["O", "1a", 0.1398, 0.695, 0.2453], ["O", "1a", 0.3067, 0.9651, 0.6156], ["O", "1a", 0.3082, 0.1055, 0.2757], ["O", "1a", 0.3085, 0.304, 0.4228], ["O", "1a", 0.3209, 0.6205, 0.7836], ["O", "1a", 0.3247, 0.4662, 0.5932], ["O", "1a", 0.3544, 0.2397, 0.9555], ["O", "1a", 0.4965, 0.669, 0.9569], ["O", "1a", 0.4994, 0.8477, 0.1767], ["O", "1a", 0.5036, 0.4666, 0.3665], ["O", "1a", 0.6286, 0.1188, 0.334], ["O", "1a", 0.6377, 0.9217, 0.7302], ["O", "1a", 0.6406, 0.7243, 0.534], ["O", "1a", 0.7849, 0.3381, 0.757], ["O", "1a", 0.8002, 0.9741, 0.9116], ["O", "1a", 0.8099, 0.1125, 0.1131], ["O", "1a", 0.8157, 0.6267, 0.0797], ["O", "1a", 0.8242, 0.2788, 0.2822], ["O", "1a", 0.8524, 0.4676, 0.4438], ["O", "1a", 0.9894, 0.8831, 0.461], ["O", "1a", 0.9967, 0.4779, 0.6831], ["O", "1a", 0.9986, 0.6741, 0.8584]], "relaxed_in": "r²SCAN+U (U = 1.7 eV on Mn)", "starting_structure": "a calculated one from the Materials Project"}, "values": {"band_gap_eV": 2.63, "gap_type": "indirect", "valence_top_at": "zone-boundary point k = (0.5, 0.5, 0.5)", "conduction_bottom_at": "zone-boundary point k = (0.5, 0, −0.5)", "least_direct_gap_eV": 2.66, "least_direct_gap_at": "zone-boundary point k = (0.5, 0.5, 0.5)", "band_gap_with_spin_orbit_eV": 2.63, "sizes_of_the_largest_moments_within_atomic_spheres_μB": {"Mn": 4.27}}, "ground_state": {"method": "r²SCAN+U", "program": "dft", "energy_above_hull_meV_per_atom": 39, "band_gap_eV": 1.17, "band_gap_with_spin_orbit_eV": 1.17, "magnetic_order": "ferrimagnetic"}, "notes_on_the_results": {"notes": ["Both edges belong to the majority spin.", "Spin–orbit coupling doesn't change the gap in r²SCAN+U on this structure, and so is taken not to change HSE06's.", "The remaining notes are on the crystal's structure and ground state.", "The crystal's relaxation began in space group R3 with 36 atoms in the primitive cell, and didn't keep that symmetry."]}, "run_times": {"this_property": ["HSE06 single point with band energies (36 atoms, 3×3×3 k-mesh, bands at 7 k-points, spin-polarised): 1.7 min on 32 vCPUs (AMD EPYC)."]}}